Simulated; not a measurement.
{"formula": "La4Ni3O8", "space_group": "I4/mmm", "property": "infrared spectrum", "method": {"name": "PBEsol+U (U = 6.2 eV on Ni), from the harmonic vibrations at Γ and the Born charges", "program": "dft", "known_error": "In our tests of r²SCAN on 200 measured infrared and Raman lines of 41 crystals, half of the frequencies were within 1.6% and nine in ten within 7%, soft ones worst, but no intensity was compared with a measurement; none of those tests was in PBEsol+U."}, "notes": ["The magnetic order has less symmetry than the atoms, and the modes are averaged over its domains, so any splitting that it causes is left out.", "The lines are at their harmonic, transverse frequencies. Stability away from Γ wasn't calculated. Only some are described one by one, mostly the strongest. Intensities are areas, averaged over directions and for a mole of the formula as it's written. A relative one has the largest as 100. Brackets give the direction of the field that is absorbed. Only the main shares of the kinetic energy are given. A line with no motion named may still stretch bonds.", "The remaining notes are on the crystal's structure and ground state.", "In our tests on oxides, the gap in r²SCAN with a U missed measured ones by 0.5 eV on average, and was about as often too wide as too narrow.", "r²SCAN+U can choose the wrong magnetic order, or give one to a crystal that really has none."], "caution": "The crystal's structure or ground state is in some doubt; see the notes after the results.", "structure": {"cell": {"a": 4.026, "c": 25.65}, "sites": [["La", "4e", 0, 0, 0.2993], ["La", "4e", 0, 0, 0.4339], ["Ni", "2a", 0, 0, 0], ["Ni", "4e", 0, 0, 0.1196], ["O", "4c", 0, 0.5, 0], ["O", "4d", 0, 0.5, 0.25], ["O", "8g", 0, 0.5, 0.1252]], "relaxed_in": "r²SCAN+U (U = 2.4 eV on Ni)", "starting_structure": "a measured one from the Crystallography Open Database"}, "values": {"infrared_active_lines": 14, "strongest_line_cm-1": 273, "its_intensity_km_per_mol": 4296, "total_intensity_km_per_mol": 12238, "highest_polar_longitudinal_frequency_cm-1": 578, "lines": [{"frequency_cm-1": 36, "symmetry": "Eu (⊥ c)", "relative_intensity": 0, "raman_active": false, "kinetic_energy": "La 82%"}, {"frequency_cm-1": 57, "symmetry": "A2u (∥ c)", "relative_intensity": 2, "raman_active": false, "kinetic_energy": "Ni 94%"}, {"frequency_cm-1": 108, "symmetry": "A2u (∥ c)", "relative_intensity": 9, "raman_active": false, "kinetic_energy": "La 51%, Ni 39%"}, {"frequency_cm-1": 158, "symmetry": "Eu (⊥ c)", "relative_intensity": 29, "raman_active": false, "kinetic_energy": "La 43%, Ni 39%, O 18%"}, {"frequency_cm-1": 262, "symmetry": "A2u (∥ c)", "relative_intensity": 40, "raman_active": false, "kinetic_energy": "O 80%"}, {"frequency_cm-1": 273, "symmetry": "Eu (⊥ c)", "relative_intensity": 100, "raman_active": false, "kinetic_energy": "O 81%, Ni 18%"}, {"frequency_cm-1": 305, "symmetry": "Eu (⊥ c)", "relative_intensity": 28, "raman_active": false, "kinetic_energy": "O 88%"}, {"frequency_cm-1": 475, "symmetry": "A2u (∥ c)", "relative_intensity": 30, "raman_active": false, "kinetic_energy": "O 93%"}, {"frequency_cm-1": 499, "symmetry": "Eu (⊥ c)", "relative_intensity": 15, "raman_active": false, "kinetic_energy": "O 86%", "motion": "stretches Ni–O"}, {"frequency_cm-1": 510, "symmetry": "Eu (⊥ c)", "relative_intensity": 28, "raman_active": false, "kinetic_energy": "O 86%", "motion": "stretches Ni–O"}], "all_absorbing_lines_cm-1": [36, 57, 108, 145, 154, 158, 262, 273, 305, 325, 408, 475, 499, 510], "their_relative_intensities": [1, 2, 9, 1, 1, 29, 40, 100, 28, 0, 1, 30, 15, 28]}, "ground_state": {"method": "r²SCAN+U", "program": "dft", "energy_above_hull_meV_per_atom": 122, "magnetic_order": "antiferromagnetic"}, "notes_on_the_results": {"notes": ["Perturbation theory here doesn't take r²SCAN+U with spin, so the crystal was relaxed again in PBEsol+U, with a U of 6.2 eV on Ni. These results are for that crystal, and the structure that is given is the one from which it began. The new cell is 1.8% smaller, and its gap on the k-mesh is 0.80 eV.", "By symmetry, the optical modes are 4A1g + 2B1g + 6Eg, seen in Raman spectra alone; 6A2u + 8Eu, seen in infrared spectra alone; and 2B2u, seen in neither.", "The Born charges, as means over directions and each element's atoms, are 4.25 for La, 1.12 for Ni and −2.55 for O.", "The remaining notes are on the crystal's structure and ground state.", "The lowest calculated mixture of competing phases rests on the fitted energy of Ni, with which that metal's compounds are usually off by 0.1 eV for each of its atoms, and seldom by over 0.3. Alloys and other metal-rich compounds of Ni are left out in r²SCAN+U, and one of them might lower the mixture."]}, "run_times": {"this_property": ["PBEsol+U single point (30 atoms, 20 k-points, spin-polarised): 2.0 min on 4 vCPUs (AMD EPYC).", "PBEsol+U single point, 2 runs (30 atoms, spin-polarised): 55 s (160 k-points) and 1.7 min (100 k-points) on 16 vCPUs (AMD EPYC).", "PBEsol+U relaxation, with its SCF unconverged (30 atoms, 48 k-points, spin-polarised, 1 step): 2.8 min on 16 vCPUs (Intel Xeon).", "PBEsol+U relaxation (30 atoms, 48 k-points, spin-polarised, 7 steps): 7.6 min on 16 vCPUs (AMD EPYC).", "PBEsol+U single point with band energies, 3 runs (30 atoms, 100 k-points, spin-polarised): from 37 s (bands at 19 k-points) to 3.7 min (bands at 78 k-points) on 16 vCPUs, summing to 6.8 min.", "PBEsol+U DFPT Γ-point phonons, permittivity and Born charges with their ground state (30 atoms, 60 k-points, 120-point k-mesh for the field's response in a reduced basis, spin-polarised): 2.4 h on 32 vCPUs (AMD EPYC).", "Together these used 81 vCPU-hours."]}}